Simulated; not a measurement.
{"step": "CH3CC* → CH2CC* + H*", "face": "ε-TaN(10-11)", "about": "Part of a network of reactions for the thermal atomic layer deposition of TaN on itself. The slab was cut from the crystal at rev-vdW-DF2's lattice (a = 5.210, c = 2.913 Å), and is 9.2 Å thick, with its lowest 58% of atoms held and N outermost. In rev-vdW-DF2 it had the lowest surface energy of 12 endings with the film's own formula, of 4 low-index faces that aren't polar, each in its smallest cell. In rev-vdW-DF2's tests of this slab with Cl, CO and an adatom, a finer k-mesh than the energies' moved an energy of adsorption by up to 0.02 eV (0.7%), a wider cell (where the site was the same) by 0.006 eV (0.3%), and more held layers by 0.03 eV (1.1%), where the percentages are of those energies' mean size. Vibrations are taken on a rigid slab, so by the reduced mass the stretch of a bond to one of its N, other than H's, can be a quarter or more too low. The film is taken to be this form of the crystal, though it may grow in another, or be amorphous.", "method": "Plane-wave PAW DFT in our DFT code. rev-vdW-DF2 made the structures and vibrations, from starts that learned potentials proposed, and r²SCAN+rVV10, optB88-vdW and RPBE are single points on those structures. optB88-vdW is close kin to rev-vdW-DF2, so their agreement shows little, and RPBE has no dispersion, so it binds large fragments too weakly. A star marks what is adsorbed. Each fragment is alone in its cell on a clean face, where a film that grows is crowded and rough. Energies are electronic, with no zero-point energy unless they say so. The slab is Ta48N48, with its lowest 56 atoms held, in a cell of 1.12 nm² by 25 Å, with a dipole correction. Its k-mesh is 2×2 shifted for structures and 3×3 shifted for energies, which are extrapolated from a Gaussian smearing of 0.2 eV. Each energy had a search for lower electronic states. rev-vdW-DF2's also tested for a magnet, and the other methods have spin only where it found one. Wavenumbers are with the slab held still, so by the reduced mass the stretch of a bond to one of its atoms is too low, by up to about half where that atom is much the lighter. Reactants and products are each at their lowest found, and apart, from runs that aren't among those timed here. Atoms count as bonded within 1.22 times the sum of their covalent radii plus 0.1 Å, and hollows of different stacking aren't told apart.", "search": "The learned potential PET-MAD began 18 scans and 40 guesses with the bonds half made, and refined the lowest, which it also tried at 24 other places. Another learned potential climbed from 32 copies of the lowest tops. DFT tried 2 of the lowest paths, and a lower one may exist. Moves between sites and conformers are taken to be faster than the step. One calculator jumped between all these structures, which is the likely cause of any warning on its trajectory's energy.", "known_errors": ["Against 15 barriers of small molecules on Ru, Rh, Ir and NiAl, derived from measurements (three are those of functionals that match molecular beams, one of them RPBE), the mean absolute error was 0.41 eV (46% of the mean size) in rev-vdW-DF2, 0.50 (55%) in r²SCAN+rVV10, 0.35 (39%) in optB88-vdW and 0.16 (18%) in RPBE. On average rev-vdW-DF2 put the 7 from the gas 0.56 eV (77%) too low, the 5 splittings on the surface 0.29 eV (31%) too low and the 3 recombinations 0.28 eV (22%) too high. In rev-vdW-DF2, 29 differences between them of over 0.2 eV (0.87 on average) were 58% off, and 86% had the right sign. So rev-vdW-DF2 missed our pass mark (0.2 eV and 25%, with differences under 50% off and 85% right in sign). RPBE met it. Trends between faces are barely tested. No measured case had a halogen, a precursor or a large ligand, or was on Mo or a silicide.", "A random 162 steps were searched again on PET-MAD alone, about three times as hard and from another seed. In rev-vdW-DF2 its top was over 0.1 eV lower (about 14% of a typical barrier) in 24, and that much higher in 11. Only 10 of the lower ones were converged saddles that lead to the products, and those were at most 0.5 eV lower.", "As a test of the program alone, VASP made r²SCAN+rVV10 single points on the same structures for 1099 steps of smaller fragments without spin. Its barriers differed from our DFT code's by a mean 0.004 eV (0.6% of their mean size), and by at most 0.03."], "outcome": "The top is a saddle that was converged on DFT's forces, with a negative curvature along its mode. DFT relaxations from its two sides gave the structures before and after it. Those could stop at 0.05 eV/Å, so either may be a shelf and no true minimum.", "top_above_the_reactants_eV": {"rev-vdW-DF2": 0.56, "r²SCAN+rVV10": 0.61, "optB88-vdW": 0.53, "RPBE": 0.54, "range": "0.08 eV, 14% of their mean size (0.08 eV without RPBE)"}, "reaction_energy_eV": {"rev-vdW-DF2": -0.78, "r²SCAN+rVV10": -0.8, "optB88-vdW": -0.84, "RPBE": -0.75, "range": "0.09 eV, 11% of their mean size (0.06 eV without RPBE)", "signs": "agree"}, "rates": {"about": "By transition-state theory, at kT/h over the highest in free energy of the top and the two sides, with no tunnelling, diffusion or count of equivalent paths. Where two fragments meet, a constant is per site, and is to be multiplied by both coverages. The adsorbate's atoms vibrate harmonically on a rigid slab, with imaginary modes and those under 50 cm⁻¹ raised to that, which understates the entropy of what is loosely bound.", "°C": [200, 300, 400], "forward": {"rev-vdW-DF2_zero_point_change_to_the_top_eV": -0.14, "rev-vdW-DF2_prefactor_over_the_top_at_300_°C_per_s": "5.4e+12", "log10_rate_constant_per_s": {"rev-vdW-DF2": [8.2, 9.0, 9.6], "r²SCAN+rVV10": [7.6, 8.6, 9.3], "optB88-vdW": [8.5, 9.3, 9.9], "RPBE": [8.5, 9.3, 9.8], "range": [0.9, 0.7, 0.6], "range_without_RPBE": [0.9, 0.7, 0.6]}}, "backward": {"rev-vdW-DF2_zero_point_change_to_the_top_eV": -0.04, "rev-vdW-DF2_prefactor_over_the_top_at_300_°C_per_s": "1.3e+13", "log10_rate_constant_per_s": {"rev-vdW-DF2": [-0.9, 1.6, 3.4], "r²SCAN+rVV10": [-1.6, 1.0, 2.9], "optB88-vdW": [-1.2, 1.3, 3.1], "RPBE": [-0.3, 2.1, 3.8], "range": [1.3, 1.1, 0.9], "range_without_RPBE": [0.7, 0.6, 0.5]}}}, "in_rev-vdW-DF2": {"apart": {"CH3CC*": "C to 3 Ta (×2); C to 1 Ta", "CH2CC*": "C to 3 Ta; C to 2 Ta; C to 1 Ta", "H*": "H to 2 Ta"}, "along_the_path": {"before": {"eV_against_the_top_on_the_structures_mesh": -0.42, "parting_C3–H6_Å": 1.15, "bonded": "C to 3 Ta (×2); C to 1 Ta; H to 1 Ta"}, "top": {"eV_against_the_top_on_the_structures_mesh": 0.0, "parting_C3–H6_Å": 1.56, "bonded": "C to 3 Ta; C to 2 Ta; C to 1 Ta; H to 1 Ta"}, "after": {"eV_against_the_top_on_the_structures_mesh": -1.44, "parting_C3–H6_Å": 3.05, "bonded": "C to 3 Ta; C to 2 Ta; C to 1 Ta; H to 2 Ta"}}, "at_the_top": {"bonds_to_the_slab_Å": {"C1–Ta(s)": [2.05, 2.46, 2.57], "C2–Ta(s)": [2.17, 2.5], "C3–Ta(s)": [2.4], "H6–Ta(s)": [1.87]}, "own_bonds_Å": {"C1–C2": 1.39, "C2–C3": 1.46, "C3–H4": 1.1, "C3–H5": 1.1}, "bader_charge_e": -1.57, "bader_charges_e": {"C1": -0.83, "C2": -0.53, "C3": -0.13, "H4": 0.06, "H5": 0.06, "H6": -0.21}, "work_function_eV": {"clean": 4.28, "with_it": 4.44}, "d_band_centre_of_the_bonded_atoms_when_clean_eV": 0.9, "largest_move_of_a_slab_atom_Å": 0.23, "wavenumbers_cm-1": "1007i 181 245 296 341 380 430 480 611 896 918 1052 1125 1352 1377 1685 2991 3062", "structure_Å": "C1 0.00 0.00 0.70; C2 -0.48 -1.30 0.87; C3 -0.34 -2.47 1.72; H4 0.39 -2.38 2.53; H5 -1.30 -2.88 2.06; H6 0.17 -3.88 1.32; Ta(s) 1.51 -0.80 -1.22; Ta(s) -1.85 -0.77 -0.73; Ta(s) 0.21 1.68 -0.45; Ta(s) 0.20 -3.30 -0.46"}}, "run_times": ["a search for a fragment's poses with the learned potential PET-MAD (102 atoms): 498 s on 16 vCPUs (AMD EPYC).", "a search for a step's saddles with the learned potential PET-MAD (102 atoms): 1,199 s on 16 vCPUs (Intel Xeon).", "rev-vdW-DF2 search for a saddle and its ends in our DFT code, with the learned potential PET-MAD choosing the steps (102 atoms): 934 s on 16 vCPUs (AMD EPYC).", "rev-vdW-DF2 relaxation of a slab in our DFT code (96 atoms): 72 s on 16 vCPUs (AMD EPYC).", "rev-vdW-DF2 single point on a slab in our DFT code, with a search for lower electronic states, 3 runs (96 to 102 atoms): 51 to 1,028 s each on 16 vCPUs (Intel Xeon).", "r²SCAN+rVV10 single point on a slab in our DFT code, with a search for lower electronic states, 2 runs (96 to 102 atoms): 239 to 514 s each on 16 vCPUs (AMD EPYC, Intel Xeon).", "optB88-vdW single point on a slab in our DFT code, with a search for lower electronic states, 2 runs (96 to 102 atoms): 78 to 104 s each on 16 vCPUs (AMD EPYC).", "RPBE single point on a slab in our DFT code, with a search for lower electronic states, 2 runs (96 to 102 atoms): 73 to 153 s each on 16 vCPUs (AMD EPYC, Intel Xeon).", "searches for saddles and their ends with a learned potential, and not DFT (102 atoms): 21 s on one shared H100.", "rev-vdW-DF2 force constants of an adsorbate by finite differences in our DFT code (102 atoms): 1,784 s on 16 vCPUs (Intel Xeon)."]}